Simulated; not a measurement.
{"formula": "SrNi2Ir3", "space_group": "P6/mmm", "property": "Bader charges", "method": {"name": "r²SCAN, with Bader's analysis of the density", "program": "our DFT code", "known_error": "In our tests on over 100 crystals, our DFT code's and VASP's mean charges of an element differed by 0.01 e in the median, and by about 0.3 e at most, in perchlorates, where our DFT code's match a calculation with all the electrons."}, "notes": ["A Bader charge is not an oxidation state: in a salt it's usually smaller, and in an alloy it also counts how the atoms share the space.", "Our own script averages the atoms' charges, and gives any maximum of the density on a bond between two like atoms of a non-metal or metalloid to those atoms.", "Electrons between the atoms, as in an electride, count as an atom's unless the density has a maximum there.", "The values leave out spin–orbit coupling."], "structure": {"cell": {"a": 5.278, "c": 4.028}, "sites": [["Sr", "1a", 0, 0, 0], ["Ni", "2c", "1/3", "2/3", 0], ["Ir", "3g", 0.5, 0, 0.5]], "relaxed_in": "r²SCAN", "starting_structure": "a calculated one from the Open Quantum Materials Database"}, "values": {"mean_charges_e": {"Sr": 1.4, "Ni": 0.11, "Ir": -0.54}, "mean_basin_volumes_Å3": {"Sr": 15.9, "Ni": 11.7, "Ir": 19.3}}, "ground_state": {"method": "r²SCAN", "program": "our DFT code", "energy_above_hull_meV_per_atom": 33, "magnetic_order": "none"}, "run_times": {"this_property": ["Our DFT code, r²SCAN single point with Bader charges (6 atoms, 1,200 k-points): 20 s on 4 vCPUs (AMD EPYC)."]}}